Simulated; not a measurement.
{"formula": "AlH5", "space_group": "P2/m", "property": "electric field gradients and quadrupole couplings", "method": {"name": "r²SCAN+rVV10", "program": "dft", "known_error": "In our tests on 74 crystals, 83 quadrupole couplings of various elements lay typically 10% from the measured ones, and within 25% four times in five, though small ones can be far off."}, "notes": ["The gradients are for atoms at rest. Vzz is the tensor's principal value of largest size. A coupling is the size of eQVzz/h, for the isotope's tabulated quadrupole moment Q (Stone, IAEA, INDC(NDS)-0833, 2021). A site's number counts its element's sites in the structure's order.", "Our tests had no ²H.", "The remaining notes are on the crystal's structure and ground state.", "The gap in r²SCAN+rVV10 is typically 20 to 30% too narrow, by our tests."], "caution": "Some of these results are doubtful; see the notes after them.", "values": {"sites": {"Al": {"Vzz_1e21_V_per_m2": -1.04, "asymmetry": 0.02, "Vzz_axis": "along a", "isotope": "27Al", "quadrupole_coupling_size_MHz": 3.7, "highest_NQR_line_MHz": 1.11}, "H1": {"Vzz_1e21_V_per_m2": 1.67, "asymmetry": 0.03, "isotope": "2H", "quadrupole_coupling_size_MHz": 0.116, "highest_NQR_line_MHz": 0.088}, "H2": {"Vzz_1e21_V_per_m2": -0.63, "asymmetry": 0.88, "isotope": "2H", "quadrupole_coupling_size_MHz": 0.043, "highest_NQR_line_MHz": 0.042}, "H3": {"Vzz_1e21_V_per_m2": 3.25, "asymmetry": 0.01, "isotope": "2H", "quadrupole_coupling_size_MHz": 0.225, "highest_NQR_line_MHz": 0.169}}}, "structure": {"cell": {"a": 2.612, "b": 3.386, "c": 6.322, "beta": 91.63}, "sites": [["Al", "1a", 0, 0, 0], ["H", "1b", 0, 0.5, 0], ["H", "2m", 0.4875, 0, 0.8176], ["H", "2n", 0.1075, 0.5, 0.5399]], "relaxed_in": "r²SCAN+rVV10", "starting_structure": "a calculated one from the Alexandria database"}, "ground_state": {"method": "r²SCAN+rVV10", "program": "dft", "energy_above_hull_meV_per_atom": 35, "magnetic_order": "none"}, "notes_on_the_results": {"notes": ["By Löwdin's projections, Al's p orbital along the axis of Vzz holds 0.60 electrons, and the two across it 0.55 each on average. These counts move charge from anions to cations, so they compare only between sites with like neighbours, and to about 0.03 electron. In our tests an imbalance of under 0.2 electron followed the gradient poorly.", "Where the asymmetry is near 1, Vzz's sign and axis say little."]}, "run_times": {"this_property": ["r²SCAN+rVV10 single point with electric field gradients (6 atoms, 648 k-points): 5 s on 4 vCPUs (Intel Xeon).", "r²SCAN+rVV10 single point (6 atoms, 648 k-points): 9 s on 4 vCPUs (Intel Xeon).", "Together these used 56 vCPU-seconds."]}}